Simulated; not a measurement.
{"formula": "CaRu2Sb3", "space_group": "Cmcm", "property": "relaxed structure and formation energy", "method": {"name": "r²SCAN", "program": "dft", "known_error": "On compounds other than oxides and halides in our tests, it missed measured formation enthalpies by 0.06 eV per atom and volumes by 1.6% on average. Its competing phases and elements may have used any of our builds. Put on one zero, their energies agreed within 0.13 meV per atom in nine of ten, but about one magnetic run in fifty ended in another state."}, "notes": ["The values with spin–orbit coupling rest on a further run, with no atom moved. All the others leave it out.", "The hull is built from a list of measured and predicted phases of these elements, in the same method. Most of those were relaxed by a learned potential and then loosely by DFT, which in a few left the potential's cell as it was.", "In our tests the cohesive energies of 22 transition metals missed by 0.4 eV per atom on average, and a compound carries its elements' errors in proportion.", "The states at the Fermi level are averaged over about 0.1 eV.", "A label such as Ru1 counts that element's sites, in the structure's order.", "The formation energy is relative to fcc Ca, hcp Ru and rhombohedral Sb.", "Our list of phases has no other structure of this formula, so none was compared."], "values": {"formation_energy_eV_per_atom": -0.403, "energy_above_hull_meV_per_atom": 111, "cohesive_energy_eV_per_atom": 4.12, "band_gap_eV": 0.0, "states_at_fermi_level_per_eV_per_atom": 0.48, "unenhanced_sommerfeld_coefficient_mJ_per_K2_per_mol_of_atoms": 1.12, "density_g_per_cm3": 7.79, "volume_Å3_per_atom": 21.59, "magnetic_order": "none", "formation_energy_with_spin_orbit_eV_per_atom": -0.4, "band_gap_with_spin_orbit_eV": 0.0, "states_at_fermi_level_with_spin_orbit_per_eV_per_atom": 0.46, "dimensions_of_bonding": 3, "is_polar": false, "nearest_neighbours_Å": {"Ru–Sb": 2.61, "Ca–Sb": 3.13}, "neighbours": {"Ca": "8 Sb (4 at 3.13, 2 at 3.37 and 2 at 3.48 Å) and 4 Ru (2 at 3.32 and 2 at 3.49 Å) [1 more Sb at 4.07 Å]", "Ru1": "6 Sb (2 at 2.73 and 4 at 2.74 Å), 4 Ru at 3.14 Å and 2 Ca at 3.32 Å", "Ru2": "6 Sb (2 at 2.61, 2 at 2.73 and 2 at 2.76 Å), 4 Ru at 3.14 Å and 2 Ca at 3.49 Å", "Sb1": "4 Ru (2 at 2.61 and 2 at 2.73 Å), 4 Sb at 3.26 Å and 2 Ca at 3.37 Å", "Sb2": "4 Ru (1 at 2.73, 2 at 2.74 and 1 at 2.76 Å), 3 Ca (2 at 3.13 and 1 at 3.48 Å) and 3 Sb (1 at 3.23 and 2 at 3.26 Å)"}, "lowest_mixture_of_other_formulas": [{"formula": "RuSb2", "space_group": "Pnnm", "share_of_atoms": 0.55, "formation_energy_eV_per_atom": -0.286, "structure_is_from": "the Materials Project"}, {"formula": "Ca5Sb4", "space_group": "Cmce", "share_of_atoms": 0.3, "formation_energy_eV_per_atom": -1.189, "structure_is_by_analogy": true}, {"formula": "Ru", "share_of_atoms": 0.15}], "energy_above_that_mixture_meV_per_atom": 111}, "structure": {"cell": {"a": 4.438, "b": 13.203, "c": 8.842}, "sites": [["Ca", "4c", 0, 0.1873, 0.25], ["Ru", "4a", 0, 0, 0], ["Ru", "4c", 0, 0.4834, 0.25], ["Sb", "4c", 0, 0.8789, 0.25], ["Sb", "8f", 0, 0.3784, 0.5203]], "relaxed_in": "r²SCAN", "before_relaxation": {"source": "a calculated one from the Alexandria database", "space_group": "Cmcm", "cell": {"a": 4.485, "b": 12.975, "c": 8.933}, "sites": [["Ca", "4c", 0, 0.1808, 0.25], ["Ru", "4a", 0, 0, 0], ["Ru", "4c", 0, 0.4841, 0.25], ["Sb", "4c", 0, 0.8764, 0.25], ["Sb", "8f", 0, 0.3748, 0.518]]}}, "notes_on_the_results": {"notes": ["DFT reaches this structure both by itself and after a learned potential has taken the relaxation's first steps. No distortion of lower symmetry was looked for, except any that an order of spins or orbitals brings, so the crystal may be unstable against one.", "No lower state came from starting with parallel or opposed spins."]}, "run_times": {"relaxation_and_ground_state": ["The learned potential PET-MAD, first guess at the structure, which DFT may not use (12 atoms): 17 s on 4 vCPUs (AMD EPYC).", "r²SCAN single point, 8 runs (12 atoms): from 11 s (120 k-points, light settings) to 64 s (45 k-points, spin-polarised) on 4 vCPUs, summing to 3.0 min.", "r²SCAN single point, 5 runs: from 11 s (12 atoms, 400 k-points) to 24 s (24 atoms, 72 k-points, spin-polarised, light settings) on 16 vCPUs (AMD EPYC), summing to 84 s.", "r²SCAN relaxation, 2 runs (12 atoms): 8 s (72 k-points, 5 steps) and 14 s (144 k-points, 7 steps) on 16 vCPUs (AMD EPYC).", "r²SCAN single point with band energies (12 atoms, 162 k-points, bands at 166 k-points): 16 s on 16 vCPUs (AMD EPYC).", "r²SCAN single point with density of states (12 atoms, 96 k-points, 768-point k-mesh for the density of states): 11 s on 16 vCPUs (AMD EPYC).", "r²SCAN+SOC single point with density of states (12 atoms, 96 k-points, 768-point k-mesh for the density of states): 46 s on 16 vCPUs (AMD EPYC).", "Together these used 61 vCPU-minutes."]}}